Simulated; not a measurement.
{"material": "amorphous Y₆₀Sr₄₀ oxynitride with 8% N", "family": "amorphous high-κ oxides", "design": {"base": "Y", "second": "Sr", "second_percent": 40, "third": null, "third_percent": 0, "fourth": null, "fourth_percent": 0, "nitrogen": 8}, "nominal_atomic_percent": {"N": 4.44, "O": 51.11, "Sr": 17.78, "Y": 26.67}, "method": "One cell of this glass, which learned potentials quenched from the melt and DFT then relaxed. One cell's values scatter about the glass's. Springs kept the hot anions from pairing. So fast a quench leaves more disorder than a real glass has, and the composition may really crystallise or unmix. VASP then calculated the cells in r²SCAN+rVV10 at one k-point, without spin. A cell counts as relaxed if no force is over 0.15 eV/Å. A learned potential proposes how the ions follow a strain or a field, and directions in which it slides are pinned. That can leave one cell's modulus a fifth too high. The moduli are Voigt's averages, an upper bound. Neighbours are counted within 1.32 times the cation's usual distance to its three nearest anions, and their means are over the cations. The mean bond length averages each kind of bond's median. The formation energy is from the elements' crystals and molecules, whose runs had their own cutoff and k-meshes, with no correction. The electrons' responses are plain r²SCAN's. The spectrum is of independent electrons on a finer mesh, with the empty bands raised by HSE06's shift. Tauc's line is fitted where α is 30,000 to 200,000 per cm, and no gap is given where it ends well below the cells' lowest transitions. The index is at 633 nm, from ε∞ in a finite field, with that spectrum's dispersion.", "check_against_measurements": {"summary": "Against measurements on dense films and bulk glasses of oxides and oxynitrides, this method's mean error, and its root-mean-square error in a change, were: density 1% low and 5% (45 cases); Young's modulus 18% low and 21% (29 cases); index 1% high and 3% (34 cases); dielectric constant κ 3% low and 37% (76 cases); Tauc gap 13% low and 23% (31 cases, and 1 with no value). Over amorphous materials of all sorts, they were 1% high and 2% for 50 bond lengths, and 1% high and 13% for 53 coordination numbers. No formation energy or thermal conductivity was compared.", "properties": {"density": {"bar": "met", "least_change_taken_as_resolved": "12%"}, "Young's modulus": {"bar": "missed, with an error in a change of 21% (23% among films), against a bar of 11% and 64% for predicting no change", "least_change_taken_as_resolved": "26%"}, "refractive index": {"bar": "missed, with an error in a change of 4.1% among films, against a bar of 3.5% and 19% for predicting no change", "least_change_taken_as_resolved": "7%"}, "dielectric constant κ": {"bar": "missed, with an error in a change of 37% (45% among films), against a bar of 15% and 90% for predicting no change", "least_change_taken_as_resolved": "57%"}, "Tauc gap": {"bar": "missed, with an error in a change of 23%, against a bar of 9% and 39% for predicting no change", "least_change_taken_as_resolved": "26%"}, "mean bond length": {"bar": "missed, with an error in a change of 2.7% among films, against a bar of 2% and 22% for predicting no change", "least_change_taken_as_resolved": "4%"}, "mean coordination number": {"bar": "missed, with an error in a change of 13% (15% among films), against a bar of 10% and 69% for predicting no change", "least_change_taken_as_resolved": "17%"}}}, "atoms_in_the_cell": {"N": 5, "O": 51, "Sr": 18, "Y": 27}, "density_g_per_cm3": 4.756, "youngs_modulus_gpa": 76.308, "mean_coordination": 5.667, "mean_bond_length_angstrom": 2.389, "formation_energy_ev_per_atom": -3.246, "static_dielectric_constant": 16.147, "refractive_index": 1.989, "tauc_gap_ev": 3.535, "bulk_modulus_gpa": 73.511, "shear_modulus_gpa": 28.752, "electronic_dielectric_constant": 3.791, "hse06_gap_between_levels_at_gamma_ev": 3.145, "failures": [], "structure_from_the_learned_potential": {"cubic_cell_side_angstrom": 11.963, "positions_angstrom": {"N": [[6.201, 7.202, 6.375], [5.03, 0.486, 4.138], [10.09, 2.395, 8.245], [7.501, 8.033, 9.315], [5.353, 9.415, 3.833]], "O": [[5.694, 3.082, 6.029], [8.405, 8.778, 5.121], [8.045, 11.25, 7.444], [8.189, 11.669, 10.566], [4.4, 9.033, 9.055], [1.483, 9.504, 8.633], [8.919, 5.208, 7.995], [2.589, 11.652, 10.699], [2.682, 4.1, 4.27], [9.834, 5.995, 5.463], [1.751, 0.538, 8.121], [4.729, 0.851, 8.408], [0.164, 5.612, 7.972], [10.311, 3.781, 3.638], [1.069, 4.055, 1.519], [2.415, 9.766, 2.806], [2.581, 3.325, 8.081], [10.144, 5.761, 10.711], [6.972, 5.76, 0.008], [5.007, 6.304, 3.252], [10.452, 9.433, 10.699], [1.16, 6.45, 10.594], [6.284, 5.105, 9.128], [3.805, 10.404, 6.631], [1.803, 0.327, 5.169], [0.484, 3.484, 10.165], [5.014, 0.146, 0.917], [0.211, 6.894, 3.863], [4.505, 4.25, 1.2], [11.934, 3.216, 6.088], [10.051, 8.503, 7.609], [8.114, 6.485, 2.755], [2.986, 6.368, 7.124], [10.894, 11.256, 5.487], [1.201, 9.603, 0.169], [8.732, 1.945, 5.395], [9.222, 2.237, 0.147], [7.017, 3.129, 2.699], [2.096, 0.771, 1.887], [5.504, 2.73, 10.583], [7.904, 0.433, 2.694], [7.653, 9.74, 1.186], [11.024, 6.731, 1.327], [10.846, 9.593, 2.646], [11.032, 1.069, 2.434], [3.893, 6.106, 10.003], [4.462, 9.271, 0.613], [10.901, 11.455, 8.492], [11.357, 0.308, 11.257], [2.394, 7.015, 1.485], [1.319, 9.246, 5.746]], "Sr": [[4.102, 1.95, 2.334], [4.639, 5.212, 5.603], [9.782, 10.962, 0.682], [6.263, 10.049, 6.464], [3.597, 1.726, 6.351], [1.034, 5.477, 5.695], [3.33, 1.949, 10.023], [6.312, 9.778, 11.051], [6.485, 2.735, 8.299], [6.878, 1.422, 0.019], [0.466, 11.35, 3.342], [0.641, 2.567, 3.859], [11.003, 8.512, 5.321], [0.461, 1.911, 0.538], [11.516, 7.679, 9.298], [9.138, 10.704, 3.92], [2.877, 8.044, 11.062], [8.895, 7.682, 0.691]], "Y": [[0.416, 10.689, 10.311], [2.754, 8.523, 7.121], [3.49, 10.862, 4.524], [5.455, 7.123, 8.509], [8.045, 5.994, 9.982], [10.667, 4.463, 9.059], [2.14, 5.277, 8.938], [6.496, 5.114, 2.071], [0.556, 8.257, 2.003], [9.068, 9.924, 8.992], [8.496, 7.134, 6.897], [9.63, 0.515, 6.865], [9.819, 3.789, 5.995], [6.751, 7.715, 4.22], [0.053, 5.336, 11.959], [5.202, 4.776, 11.057], [0.588, 2.345, 8.038], [4.015, 8.255, 2.436], [2.817, 5.073, 2.32], [6.175, 10.991, 2.402], [3.524, 11.088, 8.755], [10.252, 5.901, 3.317], [9.774, 1.183, 10.19], [2.932, 11.005, 0.795], [6.711, 1.903, 4.51], [9.246, 2.231, 2.376], [0.694, 11.065, 6.808]]}}, "structure_relaxed_by_dft": {"cubic_cell_side_angstrom": 11.93, "positions_angstrom": {"N": [[6.211, 7.191, 6.3], [4.991, 0.471, 4.087], [9.445, 2.52, 8.226], [7.471, 8.111, 9.231], [5.312, 9.393, 3.81]], "O": [[5.72, 3.039, 6.061], [8.391, 8.819, 5.058], [8.109, 11.215, 7.343], [8.283, 11.743, 10.562], [4.319, 8.933, 8.992], [1.443, 9.479, 8.554], [8.893, 5.373, 7.872], [2.598, 11.544, 10.658], [2.606, 4.048, 4.258], [9.84, 6.054, 5.401], [1.974, 0.507, 8.021], [4.867, 0.745, 8.495], [0.246, 5.692, 7.905], [10.385, 3.796, 3.719], [1.064, 4.027, 1.395], [2.413, 9.706, 2.756], [2.509, 3.215, 8.447], [10.121, 5.751, 10.486], [6.966, 5.802, 11.911], [5.015, 6.274, 3.234], [10.439, 9.473, 10.576], [1.157, 6.26, 10.559], [6.298, 5.11, 9.074], [3.816, 10.371, 6.6], [1.813, 0.376, 5.148], [11.816, 3.138, 10.219], [4.96, 0.172, 0.852], [0.245, 6.849, 3.782], [4.469, 4.237, 1.16], [11.715, 3.151, 6.395], [10.081, 8.626, 7.587], [8.087, 6.439, 2.732], [3.04, 6.318, 7.016], [10.913, 11.248, 5.512], [1.179, 9.521, 0.137], [8.786, 1.889, 5.145], [9.325, 2.255, 0.368], [6.985, 3.146, 2.758], [2.047, 0.706, 1.903], [5.688, 2.747, 10.618], [7.826, 0.419, 2.643], [7.563, 9.718, 1.104], [10.949, 6.642, 1.232], [10.804, 9.492, 2.666], [10.943, 0.963, 2.648], [3.924, 6.111, 9.929], [4.434, 9.232, 0.586], [11.198, 0.086, 8.429], [11.329, 0.256, 11.305], [2.409, 6.985, 1.464], [1.375, 9.262, 5.632]], "Sr": [[4.018, 1.936, 2.331], [4.685, 5.184, 5.537], [9.703, 10.947, 0.653], [6.264, 10.04, 6.392], [3.648, 1.657, 6.465], [0.961, 5.443, 5.636], [3.57, 1.823, 10.2], [6.221, 9.824, 10.99], [6.673, 2.688, 8.339], [6.977, 1.44, 0.143], [0.491, 11.208, 3.355], [0.618, 2.41, 4.128], [11.002, 8.528, 5.249], [0.279, 1.856, 0.74], [11.481, 7.651, 9.277], [9.158, 10.8, 3.957], [2.848, 7.962, 11.022], [8.786, 7.655, 0.705]], "Y": [[0.437, 10.681, 10.298], [2.748, 8.491, 7.06], [3.481, 10.8, 4.495], [5.451, 7.099, 8.424], [8.04, 6.037, 9.882], [10.599, 4.45, 8.799], [2.209, 5.301, 8.835], [6.457, 5.091, 2.038], [0.532, 8.165, 1.909], [8.962, 9.924, 8.993], [8.501, 7.265, 6.818], [9.62, 0.653, 6.863], [9.625, 3.838, 5.941], [6.748, 7.714, 4.162], [11.834, 5.156, 11.813], [5.23, 4.78, 10.994], [0.578, 2.116, 8.261], [4.004, 8.202, 2.413], [2.733, 5.028, 2.271], [6.116, 10.954, 2.366], [3.554, 11.01, 8.728], [10.246, 5.887, 3.262], [9.843, 1.407, 10.231], [2.902, 10.936, 0.793], [6.651, 1.862, 4.508], [9.221, 2.214, 2.592], [0.756, 11.07, 6.768]]}}, "run_times": ["melt and quench on the learned potential PET-MAD-S 1.6 (with VASP's single points, to correct its pressure), 6 runs (97 to 101 atoms): 6,452 to 10,009 s each on 4 vCPUs (AMD EPYC).", "r²SCAN+rVV10 relaxation in VASP, 6 runs (97 to 101 atoms): 410 to 2,840 s each on 16 vCPUs (AMD EPYC).", "r²SCAN response to a field in VASP, 4 runs (97 to 101 atoms): 2,995 to 5,240 s each on 16 vCPUs (AMD EPYC).", "r²SCAN+rVV10 force constants in VASP, 4 runs (97 to 101 atoms): 699 to 1,219 s each on 16 vCPUs (AMD EPYC, Intel Xeon).", "r²SCAN+rVV10 elastic constants in VASP, 6 runs (97 to 101 atoms): 1,110 to 1,908 s each on 16 vCPUs (AMD EPYC).", "HSE06 levels in VASP, 4 runs (97 to 101 atoms): 392 to 813 s each on 16 vCPUs (AMD EPYC, Intel Xeon).", "r²SCAN optical spectrum in VASP, 4 runs (97 to 101 atoms): 1,284 to 1,850 s each on 16 vCPUs (AMD EPYC)."]}